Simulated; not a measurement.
{"formula": "La3In2Sn", "space_group": "P-3m1", "property": "orbital make-up of the electronic states", "method": {"name": "r²SCAN, with Löwdin's projections of the states", "program": "our DFT code", "known_error": "In our tests on 61 crystals, our DFT code and VASP agreed within 0.05 eV on a centre and 1 point on a share nine times in ten, but another choice of orbitals often changes a share by 10 to 60% of itself, and typically moves a centre by 0.1 eV, or by 0.3 for an early metal's d and 0.7 for a metal's p."}, "notes": ["Our DFT code projects the states on free atoms' orbitals, made orthogonal by Löwdin's method, and our own script averages over energy, so counts and shares are approximate.", "A shell's centre is the mean energy of the middle 80% of its filled states, over all its element's atoms, and its marks are the means around their 10% and 90% points. Its count includes its share of the bonds, so a formally empty shell has one too.", "Energies are from the Fermi level, and states are counted down to −12 eV, or −17 for La 5d, In 5s, In 5p, Sn 5s and Sn 5p. A shell may have gaps between its marks, so its centre is a mean and needn't be a level. Weight in a distant band can pull a mark far out, and the centre too.", "Densities of states are of both spins, and are converged to about 5%, except beside narrow peaks and in dips. Those at the Fermi level are averaged over about 0.1 eV, so beside a steep edge they take in its tail.", "The rest of the states lies in shells that aren't named, such as most elements' outer s, or in no orbital, as between the atoms. Most metals' empty p shells aren't projected on, so their neighbours' counts and shares take in part of that weight.", "The d shell of La is wide enough to take in part of the neighbours' states, so its weight in the filled states and at the Fermi level can be too high.", "The f shell of La is empty in the free atom, so its count is mixed in from other states, and its weight in the filled states and at the Fermi level depends much on the projection.", "These states are calculated without spin–orbit coupling, which would split In 5p and Sn 5p."], "structure": {"cell": {"a": 5.587, "c": 6.883}, "sites": [["La", "1a", 0, 0, 0], ["La", "2d", "1/3", "2/3", 0.3612], ["In", "2d", "1/3", "2/3", 0.8609], ["Sn", "1b", 0, 0, 0.5]], "relaxed_in": "r²SCAN", "starting_structure": "a calculated one from the Alexandria database"}, "values": {"filled_shells": {"La 5d": {"electrons_per_atom": 2.2, "centre_eV": -2.01, "lower_mark_eV": -5.9, "upper_mark_eV": -0.4}, "La 4f": {"electrons_per_atom": 0.2, "centre_eV": -1.2, "lower_mark_eV": -3.4, "upper_mark_eV": -0.2}, "In 5s": {"electrons_per_atom": 1.3, "centre_eV": -5.56, "lower_mark_eV": -6.3, "upper_mark_eV": -3.2}, "In 5p": {"electrons_per_atom": 1.9, "centre_eV": -1.75, "lower_mark_eV": -4.0, "upper_mark_eV": -0.6}, "Sn 5s": {"electrons_per_atom": 1.4, "centre_eV": -7.25, "lower_mark_eV": -7.7, "upper_mark_eV": -5.5}, "Sn 5p": {"electrons_per_atom": 2.7, "centre_eV": -1.9, "lower_mark_eV": -3.1, "upper_mark_eV": -0.7}}, "states_at_the_fermi_level_per_eV_per_atom": 0.45, "mean_states_per_eV_per_atom_in_ranges_from_the_fermi_level": {"−1.5 to 0 eV": 0.66, "−0.3 to 0 eV": 0.4, "0 to 0.3 eV": 0.67, "0 to 1.5 eV": 1.34}, "shares_at_the_fermi_level_percent": {"La 5d": 56, "In 5p": 17, "La 4f": 9, "Sn 5p": 8, "In 5s": 4, "Sn 5s": 1, "the rest": 6}, "states_at_the_fermi_level_per_eV_per_atom_of_its_element": {"La 5d": 0.5, "La 4f": 0.081, "In 5s": 0.048, "In 5p": 0.23, "Sn 5s": 0.031, "Sn 5p": 0.21}}, "ground_state": {"method": "r²SCAN", "program": "our DFT code", "energy_above_hull_meV_per_atom": 74, "magnetic_order": "none"}, "notes_on_the_results": {"notes": ["Within 1.5 eV of the Fermi level the density of states, per eV and atom and averaged over about 0.1 eV, is highest (2.51) at the upper end of that range. Within 1.5 eV of the Fermi level it is lowest (0.38) at −0.15 eV."]}, "run_times": {"this_property": ["Our DFT code, r²SCAN single point with density of states (6 atoms, 320 k-points, 1,960-point k-mesh for the density of states): 16 s on 16 vCPUs (AMD EPYC)."]}}